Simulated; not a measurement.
{"formula": "Rb3AuF8", "space_group": "P6_3mc", "property": "electric field gradients and quadrupole couplings", "method": {"name": "r²SCAN", "program": "dft", "known_error": "These runs use's own PAW data, which differ from the ground state's."}, "notes": ["The gradients are for atoms at rest. Vzz is the tensor's principal value of largest size. A coupling is the size of eQVzz/h, for the isotope's tabulated quadrupole moment Q (Stone, IAEA, INDC(NDS)-0833, 2021). A site's number counts its element's sites in the structure's order.", "Spin–orbit coupling is left out, which can move the gradients at and beside Au. In our tests it moved some heavy elements' by next to nothing, and Bi's in Bi₂Se₃ by over half."], "caution": "The crystal's structure or ground state is in some doubt; see the notes after the results.", "values": {"sites": {"Rb": {"Vzz_1e21_V_per_m2": -9.3, "asymmetry": 0.16, "isotope": "87Rb", "quadrupole_coupling_size_MHz": 30.0, "highest_NQR_line_MHz": 15.1}, "Au": {"Vzz_1e21_V_per_m2": -0.76, "asymmetry": 0.0, "Vzz_axis": "along c", "isotope": "197Au", "quadrupole_coupling_size_MHz": 9.99, "highest_NQR_line_MHz": 5.0}, "F1": {"Vzz_1e21_V_per_m2": -1.0, "asymmetry": 0.0}, "F2": {"Vzz_1e21_V_per_m2": -0.21, "asymmetry": 0.0}, "F3": {"Vzz_1e21_V_per_m2": 28.3, "asymmetry": 0.02}, "F4": {"Vzz_1e21_V_per_m2": 29.0, "asymmetry": 0.05}}}, "structure": {"cell": {"a": 8.288, "c": 7.324}, "sites": [["Rb", "6c", 0.1558, 0.8442, 0], ["Au", "2b", "1/3", "2/3", 0.4725], ["F", "2a", 0, 0, 0.254], ["F", "2b", "1/3", "2/3", 0.9691], ["F", "6c", 0.2206, 0.7794, 0.6137], ["F", "6c", 0.4449, 0.5551, 0.3288]], "relaxed_in": "r²SCAN", "starting_structure": "a calculated one from the Alexandria database"}, "ground_state": {"method": "r²SCAN", "program": "dft", "energy_above_hull_meV_per_atom": 30, "magnetic_order": "none"}, "notes_on_the_results": {"notes": ["By Löwdin's projections in the DFT code, Au's d orbitals hold 8.24 electrons, and dxy + dx²−y² − (dxz + dyz)/2 − dz² is −0.08, with z along the axis of Vzz. These counts move charge from anions to cations, so they compare only between sites with like neighbours, and to about 0.03 electron. A positive imbalance makes Vzz more positive, but uneven p orbitals, which aren't counted, often outweigh it.", "The gradient at Au is less sure than the known error says. Those of linear gold(I) were 11 to 38% too small, and those of square-planar gold(III) up to 1.9 mm/s off, most of all where the measured one is near zero.", "The remaining notes are on the crystal's structure and ground state.", "In r²SCAN, a gap as narrow as this crystal's is often half the real one, or less."]}, "run_times": {"this_property": ["r²SCAN single point with electric field gradients (24 atoms, 5×5×5 k-mesh): 29 s on 4 vCPUs (Intel Xeon).", "r²SCAN single point (24 atoms, 5×5×5 k-mesh): 78 s on 4 vCPUs (Intel Xeon).", "Together these used 7.1 vCPU-minutes."]}}